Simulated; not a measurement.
{"formula": "CuCdAlTe3", "space_group": "Cm", "property": "Seebeck coefficient against doping and temperature", "of": {"carriers": "holes"}, "method": {"name": "Boltzmann equation at a constant relaxation time, on HSE06's bands with spin–orbit coupling, as our own script fitted them to its levels and r²SCAN's", "program": "The DFT code and BoltzTraP2 26.3.1", "known_error": "In our tests on 16 doped crystals with gaps under 1 eV in r²SCAN, it missed 66 measured coefficients by 20 μV/K in the median, and nine in ten by under 70."}, "notes": ["BoltzTraP2 interpolated the bands from 485 k-points that symmetry leaves distinct, and misses further points near the edges by about 1 meV.", "Each mass is that of one parabolic band with as many holes and the same conductivity or Seebeck coefficient.", "The values without an axis are for grains of all orientations side by side. In so low a symmetry the axes are the conductivity's principal ones, which are found anew at each doping and temperature.", "While one sign of carrier conducts, the coefficient depends on how the relaxation time changes with energy, and not on its length. The second set of values has scattering in proportion to the density of states, which in doped crystals missed measurements by more, nearly always falling short, and sometimes had the wrong sign.", "Doping only moves the Fermi level in the static crystal's bands, which is crude at 10²¹ per cm³. Phonon drag and polarons are left out, and whether the crystal can be so doped or so heated isn't calculated.", "The remaining notes are on the crystal's structure and ground state.", "r²SCAN+rVV10 puts Cu's and Ag's filled d levels too high, so such a compound's gap is typically 0.6 to 1.1 eV too narrow, and can close."], "values": {"net_doping_per_cm3": [1e+18, 1e+19, 1e+20, 1e+21], "seebeck_coefficient_microvolt_per_K": {"300 K": [397, 214, 91, 29], "600 K": [527, 334, 171, 57], "900 K": [604, 408, 226, 83]}, "seebeck_coefficient_with_scattering_by_density_of_states_microvolt_per_K": {"300 K": [311, 134, 28, 14], "600 K": [426, 235, 82, 27], "900 K": [501, 306, 134, 38]}, "seebeck_coefficient_by_axis_microvolt_per_K": {"best conducting": {"300 K": [397, 213, 89, 26], "600 K": [524, 330, 166, 51], "900 K": [598, 402, 219, 75]}, "second": {"300 K": [399, 218, 98, 31], "600 K": [536, 342, 177, 59], "900 K": [612, 415, 232, 84]}, "third": {"300 K": [384, 204, 92, 46], "600 K": [536, 344, 194, 88], "900 K": [639, 444, 267, 123]}}, "conductivity_over_relaxation_time_1e18_per_ohm_m_s": {"300 K": [0.079, 0.74, 5.8, 41], "600 K": [0.062, 0.61, 5.4, 40], "900 K": [0.053, 0.53, 4.9, 38]}, "conductivity_over_relaxation_time_by_axis_1e18_per_ohm_m_s": {"best conducting": {"300 K": [0.17, 1.6, 12, 78], "600 K": [0.13, 1.3, 11, 75], "900 K": [0.11, 1.1, 9.9, 71]}, "second": {"300 K": [0.054, 0.51, 4.3, 32], "600 K": [0.045, 0.44, 4.0, 32], "900 K": [0.04, 0.39, 3.8, 30]}, "third": {"300 K": [0.016, 0.15, 1.1, 13], "600 K": [0.012, 0.12, 1.1, 13], "900 K": [0.012, 0.12, 1.1, 13]}}, "undoped_seebeck_coefficient_microvolt_per_K": {"900 K": -317}, "undoped_seebeck_coefficient_with_scattering_by_density_of_states_microvolt_per_K": {"900 K": -668}, "undoped_seebeck_coefficient_by_axis_microvolt_per_K": {"best conducting": {"900 K": -254}, "second": {"900 K": -321}, "third": {"900 K": -563}}, "undoped_conductivity_over_relaxation_time_1e18_per_ohm_m_s": {"900 K": 0.00086}, "undoped_conductivity_over_relaxation_time_by_axis_1e18_per_ohm_m_s": {"best conducting": {"900 K": 0.0015}, "second": {"900 K": 0.00067}, "third": {"900 K": 0.00038}}, "undoped_carriers_of_each_sign_per_cm3": {"900 K": 5300000000000000.0}, "fermi_level_below_the_valence_band_top_eV": {"300 K": [-0.05, 0.02, 0.13, 0.39], "600 K": [-0.17, -0.05, 0.1, 0.38], "900 K": [-0.33, -0.15, 0.05, 0.36]}, "conductivity_mass_in_electron_masses": {"300 K": [0.36, 0.38, 0.48, 0.69], "600 K": [0.45, 0.46, 0.53, 0.71], "900 K": [0.53, 0.54, 0.57, 0.74]}, "seebeck_mass_in_electron_masses": {"300 K": [0.47, 0.5, 0.7, 0.97], "600 K": [0.65, 0.67, 0.8, 0.97], "900 K": [0.79, 0.8, 0.86, 0.96]}, "highest_power_factor_over_relaxation_time_1e10_W_per_m_K2_s": {"300 K": 6.1, "600 K": 19, "900 K": 32}, "doping_at_that_power_factor_per_cm3": {"300 K": 3e+20, "600 K": 3e+20, "900 K": 4e+20}, "seebeck_coefficient_at_that_power_factor_microvolt_per_K": {"300 K": 62, "600 K": 110, "900 K": 136}, "with_a_coefficient_of_at_least_100_microvolt_per_K": {"highest_power_factor_over_relaxation_time_1e10_W_per_m_K2_s": {"300 K": 4.7}, "doping_at_that_power_factor_per_cm3": {"300 K": 8e+19}, "seebeck_coefficient_at_that_power_factor_microvolt_per_K": {"300 K": 101}}, "gap_of_these_bands_eV": 1.36}, "structure": {"cell": {"a": 14.451, "b": 4.342, "c": 6.21, "beta": 115.33}, "sites": [["Cu", "2a", 0, 0, 0], ["Cd", "2a", 0.3326, 0, 0.3168], ["Al", "2a", 0.6598, 0, 0.6341], ["Te", "2a", 0.1513, 0, 0.8802], ["Te", "2a", 0.5046, 0, 0.2199], ["Te", "2a", 0.8347, 0, 0.606]], "relaxed_in": "r²SCAN+rVV10", "starting_structure": "a calculated one, made by putting other elements into a structure from the Materials Project or the Crystallography Open Database and relaxing it with the learned potential PET-OMat"}, "ground_state": {"method": "r²SCAN+rVV10", "program": "dft", "energy_above_hull_meV_per_atom": 16, "magnetic_order": "none"}, "notes_on_the_results": {"notes": ["The bands are r²SCAN's, corrected by a fit to HSE06's own levels at 43 k-points. Near the edges the fit misses a point that is left out of it by about 3 meV, on average.", "The bands have a gap of 1.36 eV, against a gap of 0.92 eV in r²SCAN with spin–orbit coupling.", "Within 0.3 eV of their top, the valence bands have maxima at Γ (one valley) and at Γ (one valley, 0.19 eV lower).", "The undoped values hang on the gap, and the coefficient above all on the assumption that electrons and holes have the same relaxation time. At 900 K they hold only for a perfect crystal, since a real one's defects can outnumber so few carriers. At 300 and 600 K the gap is too wide for the sums to give them.", "The highest power factor is sought among the dopings of 10¹⁷ to 10²¹ per cm³ that give the coefficient the carriers' own sign, and leave the Fermi level within 0.5 eV of the gap. At 300 K its coefficient is under 100 μV/K in size, so the carriers' own conduction of heat would leave a poor thermoelectric."]}, "run_times": {"this_property": ["r²SCAN single point, 2 runs (6 atoms): 11 s (48 k-points) and 22 s (243 k-points) on 4 vCPUs (AMD EPYC).", "r²SCAN single point with band energies, 2 runs (6 atoms, 48 k-points): 10 s (bands at 5 k-points) and 23 s (bands at 110 k-points) on 4 vCPUs (AMD EPYC).", "r²SCAN+SOC single point with band energies, 6 runs (6 atoms, 48 k-points): from 15 s (bands at 33 k-points) to 32 s (bands at 82 k-points) on 16 vCPUs, summing to 2.5 min.", "r²SCAN+SOC single point with band energies, 4 runs (6 atoms, 48 k-points): from 20 s (bands at 6 k-points) to 33 s (bands at 13 k-points) on 4 vCPUs (AMD EPYC), summing to 1.7 min.", "Gaussian-process model of a hybrid's correction to the bands, 3 runs: 2 s each on 4 vCPUs, summing to 6 s.", "HSE06+SOC single point with band energies, 2 runs (6 atoms, 36 k-points, light settings): 2.5 min (bands at 18 k-points) and 2.5 min (bands at 12 k-points) on 16 vCPUs (AMD EPYC).", "BoltzTraP2, band interpolation and Boltzmann transport (6 atoms, 10 bands, 485 irreducible k-points): 24 s on 4 vCPUs (AMD EPYC).", "BoltzTraP2, band interpolation and search for valleys (6 atoms, 10 bands, 485 irreducible k-points): 19 s on 4 vCPUs (AMD EPYC).", "Together these used 2.2 vCPU-hours."]}}